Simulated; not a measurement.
{"formula": "SrBi3O4I3", "space_group": "I4mm", "property": "relaxed structure and formation energy", "method": {"name": "r²SCAN+rVV10", "program": "dft", "known_error": "On layered crystals in our tests, it missed measured formation enthalpies by 0.08 eV per atom and volumes by 1.9% on average. Its competing phases and elements may have used any of our builds. Put on one zero, their energies agreed within 0.13 meV per atom in nine of ten, but about one magnetic run in fifty ended in another state."}, "notes": ["A learned potential took the relaxation's first steps, and DFT finished it. No distortion of lower symmetry was looked for, except any that an order of spins or orbitals brings, so the crystal may be unstable against one.", "The values with spin–orbit coupling rest on a further run, with no atom moved. All the others leave it out. In our tests on four compounds of Pb, formation energies lay 0.12 eV per atom below measured enthalpies on average without the coupling, and 0.03 below with it.", "The hull is built from a list of measured and predicted phases of these elements, in the same method. Most of those were relaxed by a learned potential and then loosely by DFT, which in a few left the potential's cell as it was.", "Without spin–orbit coupling, which lowers free atoms of Tl, Pb, Bi and Po, the cohesive energy is too high.", "A label such as Bi1 counts that element's sites, in the structure's order.", "Our list of phases has no other structure of this formula, so none was compared.", "The relaxed crystal is itself among the listed phases, one from the Materials Project.", "Its two gaps alone don't show whether spin–orbit coupling has inverted the bands.", "With spin–orbit coupling a gap in r²SCAN+rVV10 is usually too narrow, unless the bands are inverted, so it needn't be nearer the real one than the gap without."], "caution": "Some of these results are doubtful; see the notes after them.", "structure": {"cell": {"a": 4.02, "c": 31.905}, "sites": [["Sr", "2a", 0, 0, 0], ["Bi", "2a", 0, 0, 0.2799], ["Bi", "2a", 0, 0, 0.4253], ["Bi", "2a", 0, 0, 0.7042], ["O", "4b", 0, 0.5, 0.244], ["O", "4b", 0, 0.5, 0.4543], ["I", "2a", 0, 0, 0.1504], ["I", "2a", 0, 0, 0.5583], ["I", "2a", 0, 0, 0.8409]], "relaxed_in": "r²SCAN+rVV10", "before_relaxation": {"source": "a calculated one from the Materials Project", "space_group": "I4mm", "cell": {"a": 4.063, "c": 32.789}, "sites": [["Sr", "2a", 0, 0, 0], ["Bi", "2a", 0, 0, 0.2812], ["Bi", "2a", 0, 0, 0.4266], ["Bi", "2a", 0, 0, 0.7066], ["O", "4b", 0, 0.5, 0.2457], ["O", "4b", 0, 0.5, 0.4551], ["I", "2a", 0, 0, 0.1525], ["I", "2a", 0, 0, 0.5579], ["I", "2a", 0, 0, 0.8413]]}}, "values": {"formation_energy_eV_per_atom": -1.489, "energy_above_hull_meV_per_atom": 49, "cohesive_energy_eV_per_atom": 3.79, "band_gap_eV": 0.32, "gap_is_direct": false, "least_direct_gap_eV": 0.45, "density_g_per_cm3": 7.47, "volume_Å3_per_atom": 23.44, "magnetic_order": "none", "formation_energy_with_spin_orbit_eV_per_atom": -1.367, "band_gap_with_spin_orbit_eV": 0.05, "least_direct_gap_with_spin_orbit_eV": 0.05, "dimensions_of_bonding": 2, "is_polar": true, "nearest_neighbours_Å": {"Bi–O": 2.21, "Sr–O": 2.48, "Bi–I": 3.32, "Sr–I": 3.4}, "neighbours": {"Sr": "4 O at 2.48 Å and 4 I at 3.40 Å [SrO₄I₄ square antiprism]", "Bi1": "4 O at 2.31 Å and 4 I at 3.45 Å [1 more I at 4.13 Å]", "Bi2": "4 O at 2.21 Å, 4 Sr at 3.71 Å and 4 I at 3.92 Å [1 more I at 4.24 Å]", "Bi3": "4 O at 2.38 Å and 4 I at 3.32 Å [BiO₄I₄ square antiprism]", "O1": "4 Bi (2 at 2.31 and 2 at 2.38 Å)", "O2": "2 Bi at 2.21 Å (131° apart) and 2 Sr at 2.48 Å", "I1": "4 Bi at 3.32 Å", "I2": "4 Sr at 3.40 Å", "I3": "8 Bi (4 at 3.45 and 4 at 3.92 Å)"}, "shortest_distances_of_other_pairs_Å": {"Bi–Bi": 3.73}, "lowest_mixture_of_other_formulas": [{"formula": "BiOI", "space_group": "P4/nmm", "share_of_atoms": 0.545, "formation_energy_eV_per_atom": -1.098, "structure_is_from": "the Materials Project"}, {"formula": "SrBiO2I", "space_group": "Cmcm", "share_of_atoms": 0.455, "formation_energy_eV_per_atom": -2.065, "structure_is_from": "the Materials Project"}], "energy_above_that_mixture_meV_per_atom": 49}, "notes_on_the_results": {"notes": ["With a gap as narrow as this crystal's, r²SCAN+rVV10 can put the wrong valley lowest, as it does in Ge.", "Through its 4 O and 4 I, Sr shares faces with 4 Sr, edges with 4 Bi, and corners with 4 Sr. Through its 4 O and 4 I, Bi1 shares faces with 5 Bi, edges with 8 Bi, and corners with 8 Bi. Through its 4 O and 4 I, Bi2 shares faces with 5 Bi, edges with 4 Sr and 4 Bi, and corners with 8 Bi. Through its 4 O and 4 I, Bi3 shares faces with 4 Bi, edges with 4 Bi, and corners with 4 Bi.", "The strongest bonds, judged by their lengths, form layers, and the shortest contact between those is Bi–I at 3.92 Å.", "The formation energy is relative to fcc Sr (ferromagnetic in r²SCAN+rVV10, unlike the real metal; the moments lower that metal by about 8 meV per Sr atom), rhombohedral Bi, O₂ molecules and solid I₂.", "No moments survive from a start with parallel spins.", "The band gap is indirect, from the zone-boundary point k = (0.5, 0, 0.5) to the zone-boundary point k = (0, 0, 1). The least direct gap lies at the zone-boundary point k = (0, 0, 1). Here k is in the reciprocal axes of the conventional cell.", "In r²SCAN+rVV10, a gap as narrow as this crystal's is often half the real one, or less."]}, "run_times": {"relaxation_and_ground_state": ["r²SCAN+rVV10 single point, 4 runs (11 atoms, 49 k-points): from 7 s to 42 s (spin-polarised) on 4 vCPUs (Intel Xeon), summing to 84 s.", "r²SCAN+rVV10 relaxation, 2 runs (11 atoms): 7 s (243 k-points, 2 steps) and 14 s (81 k-points, 8 steps) on 16 vCPUs.", "r²SCAN+rVV10 single point with band energies (11 atoms, 81 k-points, bands at 73 k-points): 17 s on 16 vCPUs (Intel Xeon).", "r²SCAN+rVV10 single point with band energies (11 atoms, 81 k-points, bands at 15 k-points): 26 s on 4 vCPUs (Intel Xeon).", "r²SCAN+rVV10+SOC single point with band energies, 2 runs (11 atoms, 49 k-points): 18 s (bands at 9 k-points) and 54 s (with a search for the band edges over many further k-points) on 16 vCPUs (Intel Xeon).", "Together these used 37 vCPU-minutes."]}}